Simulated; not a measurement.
{"formula": "Zr3Ti3NiAs2", "space_group": "P-62m", "property": "orbital make-up of the electronic states", "method": {"name": "r²SCAN, with Löwdin's projections of the states", "program": "our DFT code", "known_error": "In our tests on 61 crystals, our DFT code and VASP agreed within 0.05 eV on a centre and 1 point on a share nine times in ten, but another choice of orbitals often changes a share by 10 to 60% of itself, and typically moves a centre by 0.1 eV, or by 0.3 for an early metal's d and 0.7 for a metal's p."}, "notes": ["Our DFT code projects the states on free atoms' orbitals, made orthogonal by Löwdin's method, and our own script averages over energy, so counts and shares are approximate.", "A shell's centre is the mean energy of the middle 80% of its filled states, over all its element's atoms, and its marks are the means around their 10% and 90% points. Its count includes its share of the bonds, so a formally empty shell has one too.", "Energies are from the Fermi level, and states are counted down to −12 eV, or −17 for Zr 4d, Ti 3d, As 4s and As 4p. A shell may have gaps between its marks, so its centre is a mean and needn't be a level. Weight in a distant band can pull a mark far out, and the centre too.", "Densities of states are of both spins, and are converged to about 5%, except beside narrow peaks and in dips. Those at the Fermi level are averaged over about 0.1 eV, so beside a steep edge they take in its tail.", "The rest of the states lies in shells that aren't named, such as most elements' outer s, or in no orbital, as between the atoms. Most metals' empty p shells aren't projected on, so their neighbours' counts and shares take in part of that weight."], "caution": "The crystal's structure or ground state is in some doubt; see the notes after the results.", "structure": {"cell": {"a": 7.123, "c": 3.58}, "sites": [["Zr", "3f", 0.4092, 0, 0], ["Ti", "3g", 0.7603, 0, 0.5], ["Ni", "1a", 0, 0, 0], ["As", "2d", "1/3", "2/3", 0.5]], "relaxed_in": "r²SCAN", "starting_structure": "a calculated one from the Open Quantum Materials Database"}, "values": {"filled_shells": {"Zr 4d": {"electrons_per_atom": 3.3, "centre_eV": -1.94, "lower_mark_eV": -5.6, "upper_mark_eV": -0.3}, "Ti 3d": {"electrons_per_atom": 2.9, "centre_eV": -1.38, "lower_mark_eV": -3.8, "upper_mark_eV": -0.2}, "Ni 3d": {"electrons_per_atom": 8.7, "centre_eV": -2.68, "lower_mark_eV": -3.1, "upper_mark_eV": -1.4}, "As 4s": {"electrons_per_atom": 1.5, "centre_eV": -11.81, "lower_mark_eV": -12.3, "upper_mark_eV": -10.1}, "As 4p": {"electrons_per_atom": 3.8, "centre_eV": -3.97, "lower_mark_eV": -5.3, "upper_mark_eV": -2.1}}, "states_at_the_fermi_level_per_eV_per_atom": 0.75, "mean_states_per_eV_per_atom_in_ranges_from_the_fermi_level": {"−1.5 to 0 eV": 0.99, "−0.3 to 0 eV": 0.98, "0 to 0.3 eV": 0.67, "0 to 1.5 eV": 0.78}, "shares_at_the_fermi_level_percent": {"Ti 3d": 46, "Zr 4d": 36, "Ni 3d": 7, "As 4p": 2, "the rest": 9}, "states_at_the_fermi_level_per_eV_per_atom_of_its_element": {"Zr 4d": 0.81, "Ti 3d": 1.05, "Ni 3d": 0.51, "As 4s": 0.009, "As 4p": 0.062}}, "ground_state": {"method": "r²SCAN", "program": "our DFT code", "energy_above_hull_meV_per_atom": 0, "magnetic_order": "antiferromagnetic", "kind_of_order_is_decided_in_this_method": false}, "notes_on_the_results": {"notes": ["Within 1.5 eV of the Fermi level the density of states, per eV and atom and averaged over about 0.1 eV, is highest (1.44) at −0.70 eV. It stays above half of that from −0.93 to +0.03 eV. Within 1.5 eV of the Fermi level it is lowest (0.45) at +0.50 eV.", "The remaining notes are on the crystal's structure and ground state.", "The magnetic order is undecided, since the lowest states are too close to rank with confidence. Only some starts reach its moments, and DFT often gives such a metal moments that the real one lacks, so this one's may not be real."]}, "run_times": {"this_property": ["Our DFT code, r²SCAN single point with density of states (18 atoms, 180 k-points, 1,089-point k-mesh for the density of states, spin-polarised): 2.5 min on 16 vCPUs (AMD EPYC)."]}}